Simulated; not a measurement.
{"formula": "Ta3SbS8", "space_group": "P6_3mc", "property": "relaxed structure and formation energy", "method": {"name": "r²SCAN", "program": "dft", "known_error": "On compounds other than oxides and halides in our tests, it missed measured formation enthalpies by 0.06 eV per atom and volumes by 1.6% on average. Its competing phases and elements may have used any of our builds. Put on one zero, their energies agreed within 0.13 meV per atom in nine of ten, but about one magnetic run in fifty ended in another state."}, "notes": ["A learned potential took the relaxation's first steps, and DFT finished it. No distortion of lower symmetry was looked for, except any that an order of spins or orbitals brings, so the crystal may be unstable against one.", "The values with spin–orbit coupling rest on a further run, with no atom moved. All the others leave it out.", "The hull is built from a list of measured and predicted phases of these elements, in the same method. Most of those were relaxed by a learned potential and then loosely by DFT, which in a few left the potential's cell as it was.", "In our tests the cohesive energies of 22 transition metals missed by 0.4 eV per atom on average, and a compound carries its elements' errors in proportion.", "The states at the Fermi level are averaged over about 0.1 eV.", "A label such as S1 counts that element's sites, in the structure's order.", "The formation energy is relative to bcc Ta, rhombohedral Sb and orthorhombic S₈.", "Our list of phases has no other structure of this formula, so none was compared."], "structure": {"cell": {"a": 6.967, "c": 12.857}, "sites": [["Ta", "6c", 0.1634, 0.8366, 0], ["Sb", "2b", "1/3", "2/3", 0.2394], ["S", "2a", 0, 0, 0.1173], ["S", "2b", "1/3", "2/3", 0.8902], ["S", "6c", 0.1629, 0.8371, 0.3942], ["S", "6c", 0.4996, 0.5004, 0.1165]], "relaxed_in": "r²SCAN", "before_relaxation": {"source": "a calculated one from the Alexandria database", "space_group": "P6_3mc", "cell": {"a": 6.964, "c": 13.152}, "sites": [["Ta", "6c", 0.1636, 0.8364, 0], ["Sb", "2b", "1/3", "2/3", 0.237], ["S", "2a", 0, 0, 0.1157], ["S", "2b", "1/3", "2/3", 0.8906], ["S", "6c", 0.1648, 0.8352, 0.3963], ["S", "6c", 0.5, 0.5, 0.1149]]}}, "values": {"formation_energy_eV_per_atom": -0.923, "energy_above_hull_meV_per_atom": 47, "cohesive_energy_eV_per_atom": 5.09, "band_gap_eV": 0.0, "states_at_fermi_level_per_eV_per_atom": 0.31, "unenhanced_sommerfeld_coefficient_mJ_per_K2_per_mol_of_atoms": 0.72, "density_g_per_cm3": 5.66, "volume_Å3_per_atom": 22.52, "magnetic_order": "none", "formation_energy_with_spin_orbit_eV_per_atom": -0.917, "band_gap_with_spin_orbit_eV": 0.0, "states_at_fermi_level_with_spin_orbit_per_eV_per_atom": 0.31, "dimensions_of_bonding": 3, "is_polar": true, "nearest_neighbours_Å": {"Ta–S": 2.39, "Sb–S": 2.55}, "neighbours": {"Ta": "6 S at 2.39 to 2.52 Å [TaS₆ octahedron]", "Sb": "6 S (3 at 2.55 and 3 at 2.86 Å)", "S1": "3 Ta at 2.48 Å", "S2": "3 Ta at 2.49 Å", "S3": "2 Ta at 2.39 Å (91° apart) and 1 Sb at 2.86 Å", "S4": "2 Ta at 2.52 Å and 1 Sb at 2.55 Å"}, "shortest_distances_of_other_pairs_Å": {"Ta–Ta": 3.42, "Ta–Sb": 3.7}, "lowest_mixture_of_other_formulas": [{"formula": "TaS2", "space_group": "P6_3/mmc", "share_of_atoms": 0.625, "formation_energy_eV_per_atom": -1.2, "structure_is_from": "the Materials Project"}, {"formula": "Sb2S3", "space_group": "Pnma", "share_of_atoms": 0.208, "formation_energy_eV_per_atom": -0.304, "structure_is_from": "the Materials Project"}, {"formula": "TaS3", "space_group": "C2/m", "share_of_atoms": 0.167, "formation_energy_eV_per_atom": -0.946}], "energy_above_that_mixture_meV_per_atom": 47}, "notes_on_the_results": {"notes": ["Through its 6 S, Ta shares edges with 4 Ta and 1 Sb, and corners with 2 Sb. Through its 6 S, Sb shares edges with 3 Ta, and corners with 6 Ta.", "No lower state came from starting with parallel or opposed spins."]}, "run_times": {"relaxation_and_ground_state": ["The learned potential PET-MAD, first guess at the structure, which DFT may not use (24 atoms): 20 s on 4 vCPUs (AMD EPYC).", "r²SCAN single point, 3 runs (24 atoms): from 12 s (75 k-points, light settings) to 39 s (32 k-points, spin-polarised) on 4 vCPUs, summing to 78 s.", "r²SCAN single point, 9 runs: from 9 s (24 atoms, 75 k-points, spin-polarised, light settings) to 36 s (48 atoms, 54 k-points, spin-polarised, light settings) on 16 vCPUs, summing to 3.1 min.", "r²SCAN relaxation (24 atoms, 81 k-points, 9 steps): 16 s on 16 vCPUs (AMD EPYC).", "r²SCAN single point with band energies (24 atoms, 108 k-points, bands at 60 k-points): 21 s on 16 vCPUs (AMD EPYC).", "r²SCAN single point with density of states (24 atoms, 75 k-points, 600-point k-mesh for the density of states): 21 s on 16 vCPUs (Intel Xeon).", "r²SCAN+SOC single point with density of states (24 atoms, 75 k-points, 600-point k-mesh for the density of states): 60 s on 16 vCPUs (AMD EPYC).", "Together these used 87 vCPU-minutes."]}}